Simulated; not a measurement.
{"formula": "Mg3ZnS4", "space_group": "P-43m", "property": "point defect", "of": {"defect": "Zn vacancy"}, "method": {"name": "r²SCAN supercell at one k-point, searched from several starting structures in PBEsol, corrected for its size, and set against HSE06's band edges", "program": "VASP 6.6.1, with our DFT code for the band edges and the permittivity, and pydefect 0.10.1 for the correction"}, "notes": ["Only the nearest neighbours are listed, so longer bonds may be left out.", "The remaining notes are on the crystal's structure and ground state.", "The gap in r²SCAN is typically 20 to 30% too narrow, by our tests."], "caution": "Some of these results are doubtful; see the notes after them.", "structure": {"cell": {"a": 5.594}, "sites": [["Mg", "3c", 0, 0.5, 0.5], ["Zn", "1a", 0, 0, 0], ["S", "4e", 0.2437, 0.2437, 0.2437]], "relaxed_in": "r²SCAN", "starting_structure": "a calculated one from the Alexandria database"}, "values": {"stable_charges": null, "transition_levels": null, "formation_energy_with_fermi_level_at_valence_band_top_eV": null, "formation_energy_with_fermi_level_in_mid_gap_eV": null}, "ground_state": {"method": "r²SCAN", "program": "our DFT code", "energy_above_hull_meV_per_atom": 35, "magnetic_order": "none"}, "notes_on_the_results": {"notes": ["Charges from +4 to −2 were calculated, in a supercell of 48 atoms whose images lie 9.7 Å apart. There, at one mean-value k-point, away from Γ, VASP relaxed 36 defect structures with PBEsol, and then, with r²SCAN, the best at each charge that the defect held. A relaxation stops, often at its first step in the second functional, once it is predicted to gain under 4 meV more in the first or 8 meV in the second, and that gain is counted. One that runs out of steps may have up to 50 meV left. The size correction (after Kumagai and Oba) uses a static permittivity of 6.8.", "The band edges are HSE06's, by our DFT code, 4.1 eV apart. Aligned by the mean electrostatic potential, HSE06's valence-band top lies 0.45 eV below r²SCAN's, and its conduction-band bottom 0.08 eV above r²SCAN's, whose gap is 3.57 eV with the supercell's settings. Unless it is said below, a deep level stays put while those edges move, so its depth changes by that edge's shift.", "The defect's levels aren't settled, since at a charge of +4 the whole cell rearranged. Started from the same rearrangement, the perfect supercell gains nothing that matters in PBEsol, so the rearrangement is the defect's own, and reaches too far for this cell.", "The study goes on without counting those runs of the defect, so none of the numbers below is settled. As the Fermi level rises through the gap, the defect's charge goes from +3 to +2, then −1, then −2. (+3/+2) lies 0.07 eV above the valence-band top and 4.03 eV below the conduction-band bottom. (+2/−1) isn't settled: at a charge of 0, a further hole may well be held like the one before it, but this method can't show by how much. The charge of +2 may not be stable at all, since the state at a charge of 0 may lie lower. (−1/−2) lies 2.22 eV above the valence-band top and 1.88 eV below the conduction-band bottom: its hole traps itself on a single S (one with 3 Mg neighbours). That comes from the closed shell's own orbital, counted from the band edge, which avoids the self-interaction that spreads such a carrier. This level moves with that edge, so HSE06's shift is no part of its depth.", "At a charge of −2, its 4 nearest S (at first 2.36 Å away) move about 0.1 Å outwards. At a charge of +2, one S atom nearby moves 2.3 Å, into the empty site, and then has 2 S at 2.10 Å. At a charge of +3, with one unpaired electron and 81% of the atoms' spin on two S, one S atom nearby moves 2.5 Å, into the empty site, and then has 2 S at 2.09 Å. At a charge of −1 the defect has the trapped hole. 81% of its orbital is on one S. The S's 3 bonds to Mg, of 2.36 Å, lengthen by 0.11 Å. The S moves 0.30 Å relative to those neighbours.", "Formation energy, not settled: 1.99 eV with the Fermi level in mid-gap (1.06 eV at the valence-band top and −1.94 eV at the conduction-band bottom), under the conditions of growth that favour the defect most, with a chemical potential, counted from the element at 0 K, of −1.96 eV for Zn, in equilibrium with elemental S and solid ZnS from the Materials Project. Under the conditions that favour it least, it costs 1.96 eV more. Where the energy is below zero, the defect would form until it had moved the Fermi level. These energies put the crystal 35 meV per atom above its competing phases of other formulas, so it is taken as level with them, which narrows the chemical potentials' range or fixes them.", "At a charge of −1 the defect can capture an electron from the conduction-band bottom, which frees 1.88 eV. Its luminescence isn't settled, since its levels aren't, so these numbers are only for information. The atoms then move, by 2.8 amu^½ Å in mass-weighted distance, and give 0.59 eV to phonons, so the emission peaks at 1.30 eV. Of that relaxation, 0.17 eV is the correction for the cell's size, mostly for the ions' polarisation beyond it. The motion and its forces are only those within the cell. By the forces that set off that motion, the phonons' mean energy is 36 meV, and so the Huang–Rhys factor is 16. That makes the band 0.34 eV wide at half its height in the cold, and 0.44 eV at 300 K. The two states' parabolas cross 0.72 eV up, which is the classical barrier to capture without light. Any error in HSE06's gap passes into these energies.", "At a charge of +4 and 0 at least one starting structure didn't settle, or rearranged the whole cell, and is left out. At a charge of 0 or above, the vacancy's holes can bond the anions around it in many ways. So further starting structures brought those anions together, or moved one towards the empty site. The most promising new structures, if any, were also relaxed in r²SCAN, and count where it finds them clearly lower. A still lower one isn't ruled out. That near the valence-band top, and at so high a charge, (+3/+2) may not lie in the gap at all, given the error of the correction for the cell's size.", "These further numbers aren't settled. Another state at a charge of +4 isn't counted, since the whole cell rearranged. A state at a charge of 0 isn't counted, since this method can't put a further, loosely held hole on the same footing as the trapped first one. If they are counted, then by r²SCAN's own states, at +4, +3, +2, +1, 0, −1 and −2, without the trapped one, (+4/+2) lies 0.07 eV above the valence-band top, the metastable (0/−1) lies 1.11 eV above the valence-band top and (+2/−1) lies 1.12 eV above the valence-band top."], "on_the_method": {"known_error": "This sort of defect wasn't checked systematically, but donors' levels deeper than 0.1 eV were 0.4 eV from measured ones on average, and anion vacancies' 0.6 eV; formation energies were 0.5 eV off for Schottky and Frenkel pairs, nearly all in halides, and a like calculation of neutral oxygen vacancies was 0.8 eV off."}}, "run_times": {"this_property": ["Our DFT code, r²SCAN single point (8 atoms, 54 k-points): 2 s on 4 vCPUs (AMD EPYC 9R45).", "Our DFT code, HSE06 single point (8 atoms, 32 k-points): 11 s on 16 vCPUs (AMD EPYC).", "Our DFT code, r²SCAN single point with band energies (8 atoms, 108 k-points, bands at 4 k-points): 6 s on 4 vCPUs (AMD EPYC).", "Our DFT code, r²SCAN DFPT Γ-point phonons, permittivity and Born charges with their ground state (8 atoms, 54 k-points, further k-points of its own for the field's response): 38 s on 4 vCPUs (AMD EPYC).", "pydefect, finite-size charge corrections, 47 runs: 2 to 4 s each on 4 vCPUs (AMD EPYC), summing to 2.1 min.", "Its runs, timed or not, include those on the perfect crystal, and any on an element, but not those behind its hull of competing phases."]}}